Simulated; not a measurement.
{"formula": "Sr8SbAs5", "space_group": "I-4", "property": "orbital make-up of the electronic states", "method": {"name": "r²SCAN+rVV10, with Löwdin's projections of the states", "program": "our DFT code", "known_error": "In our tests on 61 crystals, our DFT code and VASP agreed within 0.05 eV on a centre and 1 point on a share nine times in ten, but another choice of orbitals often changes a share by 10 to 60% of itself, and typically moves a centre by 0.1 eV, or by 0.3 for an early metal's d and 0.7 for a metal's p."}, "notes": ["Our DFT code projects the states on free atoms' orbitals, made orthogonal by Löwdin's method, and our own script averages over energy, so counts and shares are approximate.", "A shell's centre is the mean energy of the middle 80% of its filled states, over all its element's atoms, and its marks are the means around their 10% and 90% points. Its count includes its share of the bonds, so a formally empty shell has one too.", "Energies are from the Fermi level, and states are counted down to −17 eV. A shell may have gaps between its marks, so its centre is a mean and needn't be a level. Weight in a distant band can pull a mark far out, and the centre too.", "Densities of states are of both spins, and are converged to about 5%, except beside narrow peaks and in dips. Those at the Fermi level are averaged over about 0.1 eV, so beside a steep edge they take in its tail.", "The rest of the states lies in shells that aren't named, such as most elements' outer s, or in no orbital, as between the atoms. Most metals' empty p shells aren't projected on, so their neighbours' counts and shares take in part of that weight.", "The empty d shell of Sr is projected on for the shares, and not for the counts.", "The d shell of Sr is wide enough to take in part of the neighbours' states, so its weight at the Fermi level can be too high.", "These states are calculated without spin–orbit coupling, which would split Sb 5p."], "values": {"filled_shells": {"Sb 5s": {"electrons_per_atom": 1.8, "centre_eV": -8.06, "lower_mark_eV": -8.1, "upper_mark_eV": -7.6}, "Sb 5p": {"electrons_per_atom": 4.7, "centre_eV": -1.06, "lower_mark_eV": -2.1, "upper_mark_eV": -0.2}, "As 4s": {"electrons_per_atom": 1.8, "centre_eV": -9.08, "lower_mark_eV": -9.3, "upper_mark_eV": -8.9}, "As 4p": {"electrons_per_atom": 4.8, "centre_eV": -0.93, "lower_mark_eV": -2.0, "upper_mark_eV": -0.2}}, "states_at_the_fermi_level_per_eV_per_atom": 0.83, "mean_states_per_eV_per_atom_in_ranges_from_the_fermi_level": {"−1.5 to 0 eV": 1.18, "−0.3 to 0 eV": 1.05, "0 to 0.3 eV": 0.43, "0 to 1.5 eV": 0.098}, "shares_at_the_fermi_level_percent": {"As 4p": 57, "Sr 4d": 21, "Sb 5p": 19, "the rest": 3}, "states_at_the_fermi_level_per_eV_per_atom_of_its_element": {"Sr 4d": 0.31, "Sb 5s": 0.007, "Sb 5p": 2.18, "As 4s": 0.007, "As 4p": 1.33}}, "structure": {"cell": {"a": 9.528, "c": 9.458}, "sites": [["Sr", "8g", 0.0695, 0.1845, 0.3097], ["Sr", "8g", 0.0736, 0.3298, 0.9438], ["Sb", "2a", 0, 0, 0], ["As", "2c", 0, 0.5, 0.25], ["As", "8g", 0.1274, 0.2512, 0.627]], "relaxed_in": "r²SCAN+rVV10", "starting_structure": "a calculated one from the Alexandria database"}, "ground_state": {"method": "r²SCAN+rVV10", "program": "our DFT code", "energy_above_hull_meV_per_atom": 50, "magnetic_order": "none"}, "notes_on_the_results": {"notes": ["Within 1.5 eV of the Fermi level the density of states, per eV and atom and averaged over about 0.1 eV, is highest (1.74) at −1.00 eV. It stays above half of that from −1.18 to −0.03 eV. Within 1.5 eV of the Fermi level it is lowest (0.000) at +1.45 eV.", "The remaining notes are on the crystal's structure and ground state.", "The ground state's Fermi level lies about 0.5 eV below a gap of about 1.8 eV, with 2 holes between them for every 14 atoms."]}, "run_times": {"this_property": ["Our DFT code, r²SCAN+rVV10 single point with density of states, 2 runs (14 atoms, 6×6×6 k-mesh, 10×10×10 k-mesh for the density of states): 96 to 98 s each on 16 vCPUs (AMD EPYC).", "Of these, the runs added for the analysis of the shells (methods run: r²SCAN+rVV10) used 26 vCPU-minutes.", "Of these, the runs added for the analysis of the Fermi level (methods run: r²SCAN+rVV10) used 26 vCPU-minutes.", "A calculation may also rest on runs that weren't added for it."]}}